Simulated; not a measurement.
{"formula": "LiV2(PO4)(P2O7)", "space_group": "C2", "property": "electric field gradients and quadrupole couplings", "method": {"name": "r²SCAN+U (U = 1 eV on V)", "program": "dft", "known_error": "In our tests on 74 crystals, none a known magnet or with a U, 83 quadrupole couplings lay typically 10% from the measured ones, but small ones can be far off, and in four salts with nearly degenerate d orbitals Fe's Mössbauer splittings were mostly 1.6 to 3 times too large."}, "notes": ["The gradients are for atoms at rest. Vzz is the tensor's principal value of largest size. A coupling is the size of eQVzz/h, for the isotope's tabulated quadrupole moment Q (Stone, IAEA, INDC(NDS)-0833, 2021). A site's number counts its element's sites in the structure's order.", "The gradients are those of the magnetic state, whose order, uneven filling of the orbitals or slight distortion can give a site a gradient or an asymmetry that the structure's symmetry forbids. Where it makes a site's atoms differ, the largest is given. An NQR line leaves out the hyperfine field of that order, which would split it.", "The remaining notes are on the crystal's structure and ground state.", "In our tests on oxides, the gap in r²SCAN with a U missed measured ones by 0.5 eV on average, and was about as often too wide as too narrow.", "r²SCAN+U can choose the wrong magnetic order, or give one to a crystal that really has none."], "caution": "Some of these results are doubtful; see the notes after them.", "values": {"sites": {"Li": {"Vzz_1e21_V_per_m2": 0.133, "asymmetry": 0.88, "isotope": "7Li", "quadrupole_coupling_size_MHz": 0.129, "highest_NQR_line_MHz": 0.072}, "V1": {"Vzz_1e21_V_per_m2": -8.04, "asymmetry": 0.23, "Vzz_axis": "at 88° to its shortest bond (to O)", "isotope": "51V", "quadrupole_coupling_size_MHz": 10.1, "highest_NQR_line_MHz": 2.16}, "V2": {"Vzz_1e21_V_per_m2": -5.46, "asymmetry": 0.74, "Vzz_axis": "towards a neighbouring O", "isotope": "51V", "quadrupole_coupling_size_MHz": 6.86, "highest_NQR_line_MHz": 1.39}, "P1": {"Vzz_1e21_V_per_m2": 0.62, "asymmetry": 0.48}, "P2": {"Vzz_1e21_V_per_m2": -0.51, "asymmetry": 0.31}, "P3": {"Vzz_1e21_V_per_m2": 5.67, "asymmetry": 0.51}, "P4": {"Vzz_1e21_V_per_m2": 5.56, "asymmetry": 0.5}, "O1": {"Vzz_1e21_V_per_m2": 12.9, "asymmetry": 0.51, "isotope": "17O", "quadrupole_coupling_size_MHz": 8.01, "highest_NQR_line_MHz": 2.3}, "O2": {"Vzz_1e21_V_per_m2": 13.2, "asymmetry": 0.4, "isotope": "17O", "quadrupole_coupling_size_MHz": 8.17, "highest_NQR_line_MHz": 2.38}, "O3": {"Vzz_1e21_V_per_m2": 8.8, "asymmetry": 0.5, "isotope": "17O", "quadrupole_coupling_size_MHz": 5.45, "highest_NQR_line_MHz": 1.56}, "O4": {"Vzz_1e21_V_per_m2": 8.43, "asymmetry": 0.8, "isotope": "17O", "quadrupole_coupling_size_MHz": 5.22, "highest_NQR_line_MHz": 1.43}, "O5": {"Vzz_1e21_V_per_m2": 10.1, "asymmetry": 0.31, "isotope": "17O", "quadrupole_coupling_size_MHz": 6.23, "highest_NQR_line_MHz": 1.84}, "O6": {"Vzz_1e21_V_per_m2": 9.7, "asymmetry": 0.17, "isotope": "17O", "quadrupole_coupling_size_MHz": 6.0, "highest_NQR_line_MHz": 1.79}, "O7": {"Vzz_1e21_V_per_m2": 9.08, "asymmetry": 0.48, "isotope": "17O", "quadrupole_coupling_size_MHz": 5.62, "highest_NQR_line_MHz": 1.62}, "O8": {"Vzz_1e21_V_per_m2": 9.57, "asymmetry": 0.54, "isotope": "17O", "quadrupole_coupling_size_MHz": 5.92, "highest_NQR_line_MHz": 1.69}, "O9": {"Vzz_1e21_V_per_m2": 9.19, "asymmetry": 0.17, "isotope": "17O", "quadrupole_coupling_size_MHz": 5.69, "highest_NQR_line_MHz": 1.7}, "O10": {"Vzz_1e21_V_per_m2": 9.03, "asymmetry": 0.34, "isotope": "17O", "quadrupole_coupling_size_MHz": 5.59, "highest_NQR_line_MHz": 1.64}, "O11": {"Vzz_1e21_V_per_m2": 9.03, "asymmetry": 0.77, "isotope": "17O", "quadrupole_coupling_size_MHz": 5.59, "highest_NQR_line_MHz": 1.53}, "O12": {"Vzz_1e21_V_per_m2": 8.75, "asymmetry": 0.81, "isotope": "17O", "quadrupole_coupling_size_MHz": 5.42, "highest_NQR_line_MHz": 1.48}}}, "structure": {"cell": {"a": 11.456, "b": 8.597, "c": 8.774, "beta": 114.49}, "sites": [["Li", "4c", 0.2451, 0.0075, 0.3337], ["V", "4c", 0.1239, 0.472, 0.2873], ["V", "4c", 0.1227, 0.996, 0.7947], ["P", "2a", 0, 0.1915, 0], ["P", "2b", 0, 0.2762, 0.5], ["P", "4c", 0.1117, 0.6726, 0.9628], ["P", "4c", 0.1164, 0.7958, 0.4695], ["O", "2a", 0, 0.7513, 0], ["O", "2b", 0, 0.7242, 0.5], ["O", "4c", 0.0524, 0.5657, 0.8132], ["O", "4c", 0.0685, 0.9012, 0.3175], ["O", "4c", 0.066, 0.1764, 0.6553], ["O", "4c", 0.0712, 0.2878, 0.1577], ["O", "4c", 0.1015, 0.0877, 0.9793], ["O", "4c", 0.1041, 0.382, 0.4837], ["O", "4c", 0.1863, 0.8049, 0.9348], ["O", "4c", 0.192, 0.655, 0.459], ["O", "4c", 0.1887, 0.5798, 0.1249], ["O", "4c", 0.1893, 0.8921, 0.629]], "relaxed_in": "r²SCAN+U (U = 1 eV on V)", "starting_structure": "a calculated one from the Materials Project"}, "ground_state": {"method": "r²SCAN+U", "program": "dft", "energy_above_hull_meV_per_atom": 41, "magnetic_order": "ferromagnetic", "kind_of_order_is_decided_in_this_method": false}, "notes_on_the_results": {"notes": ["By Löwdin's projections, V1's d orbitals hold 3.17 electrons, and dxy + dx²−y² − (dxz + dyz)/2 − dz² is −0.61, with z along the axis of Vzz; V2's d orbitals hold 3.17 electrons, and dxy + dx²−y² − (dxz + dyz)/2 − dz² is −0.65, with z along the axis of Vzz. These counts move charge from anions to cations, so they compare only between sites with like neighbours, and to about 0.03 electron. A positive imbalance makes Vzz more positive, but uneven p orbitals, which aren't counted, often outweigh it.", "Where the asymmetry is near 1, Vzz's sign and axis say little.", "The remaining notes are on the crystal's structure and ground state.", "The crystal's relaxation moved far from the starting structure.", "The magnetic order is undecided, since the lowest states are too close to rank with confidence.", "The gap depends on the order: in r²SCAN+U and on the same k-points, another state, with opposed spins and no net moment, has a gap that is 0.17 eV wider.", "The electrons with a U may settle in several states, and this is the lowest that a search found in this cell."]}, "run_times": {"this_property": ["r²SCAN+U single point with electric field gradients (34 atoms, 144 k-points, spin-polarised): 2.0 min on 16 vCPUs (Intel Xeon).", "r²SCAN+U single point (34 atoms, 144 k-points, spin-polarised): 3.7 min on 16 vCPUs (Intel Xeon).", "Together these used 90 vCPU-minutes."]}}